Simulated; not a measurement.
{"formula": "Ti2N2S", "space_group": "P6_3/mmc", "property": "phonon-limited electrical resistivity", "method": {"name": "An attempt at harmonic phonons and their coupling to the electrons by linear response in r²SCAN, without spin–orbit coupling, and then at the Boltzmann equation, whose result our own script scales to the converged plasma energy", "program": "dft"}, "notes": ["The DFT code relaxed the crystal again in r²SCAN, where its volume is the same. Linear response gave its harmonic phonons and their coupling to the electrons, on a mesh that stands for a supercell 12 Å wide. The electrons' smearing of 0.4 eV, with which the phonons were calculated, can hide a weak charge-density wave. For the sums over the Fermi surface, the phonons and their coupling were interpolated onto a much denser mesh."], "caution": "Some of these results are doubtful; see the notes after them.", "structure": {"cell": {"a": 3.389, "c": 12.107}, "sites": [["Ti", "4f", "1/3", "2/3", 0.1001], ["N", "4f", "1/3", "2/3", 0.568], ["S", "2b", 0, 0, 0.25]], "relaxed_in": "r²SCAN", "starting_structure": "a calculated one from the Alexandria database"}, "values": {"resistivity_300K_microohm_cm": null}, "ground_state": {"method": "r²SCAN", "program": "dft", "energy_above_hull_meV_per_atom": 34, "magnetic_order": "none"}, "notes_on_the_results": {"notes": ["No value is given. It is a semimetal or a poor metal, with a plasma energy of 0.5 eV in r²SCAN, whose few carriers depend too much on the functional and the mesh.", "The run's numbers follow all the same. They may be far off.", "By the Boltzmann equation, phonons give a perfect crystal 290 μΩ cm at 300 K, as the inverse of its mean conductivity. It is 264 in the plane of a and b, and 359 along c.", "Carriers, in r²SCAN: a plasma energy of 0.50 eV, 0.03 states per eV per atom at the Fermi level, and a root mean square speed of 0.21 × 10⁶ m/s. The plasma energy is a root mean square over directions. It is 0.520 in the plane of a and b, and 0.450 along c.", "Scattering: λ = 0.11, and λ_tr = 0.13 with each collision counted by how much it turns the current. Half of λ_tr comes from phonons under 17.8 meV. The lifetime, by Drude's formula, is 68.1 fs.", "In μΩ cm, the resistivity is 1207 λ_tr over the square of the plasma energy in eV, times 0.82 for how fully 300 K excites the phonons, and times 0.57 for the rest: the current favours the states that scatter least, and the bands change within kT of the Fermi level. With only the temperature and the phonons' excitation changed, as in Ziman's formula, it rises by 0.441% per K at 300 K, and falls to 32.1 μΩ cm at 77 K, where that formula errs high. Half of the resistivity at 77 K comes from phonons under 15.6 meV.", "The mean free path, weighted by the current, is 20.1 nm. A square wire 8 nm wide along a, the best of three directions at right angles, would have 729 μΩ cm, if its walls scatter every electron diffusely. Wires in other directions may differ: in our two tests on cubic metals, they gave up to 7% more in NiAl, and about twice as much in ReO₃.", "By Drude's formula, the resistivity is scaled from the plasma energy on the Fermi surface's mesh to the converged one. The mean free path isn't scaled, and its change with the mesh isn't given. With an eighth of the points on the mesh for the Fermi surface, the resistivity comes out 7% lower, and changes by up to 8% along single directions, and the wire's differs by 2%. That is usually mostly the coarser mesh's own error, and no error bar. The full mesh's density of states is within 3% of the converged one. The phonons' own mesh wasn't refined. At q = (0, 0, 0.5) and q = (0.5, 0, 0.5) in the reciprocal axes of the cell that is given, where a distortion would double the primitive cell, the phonons are merely interpolated, so an instability there could be missed. Correcting the interpolated phonons on a finer mesh of k-points moves λ by an estimated 16%, so it is rougher than usual.", "The remaining notes are on the crystal's structure and ground state.", "Learned potentials relaxed some other structures of this formula and put them higher, and DFT didn't calculate them, so one may still be lower.", "The ground state's bands, in r²SCAN, touch or overlap only slightly, and that functional can close a real gap."], "on_the_method": {"known_error": "In our tests it gave 0.35 to 1.6 times the measured resistivities of 37 compounds, and typically 0.85 times. Those runs had passed the checks that this one failed."}}, "run_times": {"this_property": ["r²SCAN single point, 2 runs (10 atoms): 8 s (98 k-points) and 15 s (900 k-points) on 4 vCPUs (Intel Xeon).", "r²SCAN relaxation (10 atoms, 363 k-points, 4 steps): 12 s on 4 vCPUs (Intel Xeon).", "r²SCAN DFPT electron–phonon coupling with its ground state, Boltzmann resistivity and Eliashberg equations (10 atoms, 432 k-points, 16-point q-mesh, 8,192-point fine k- and q-mesh): 32 min on 60 vCPUs (Intel Xeon).", "Together these used 32 vCPU-hours."]}}